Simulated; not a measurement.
{"formula": "Hf0.25Sc0.75B2", "space_group": "P6/mmm", "property": "random alloy", "of": {"alloy": "Hf1-xScxB2", "x": 0.75}, "method": {"name": "r²SCAN on a special quasirandom cell of 60 atoms, at 0 K and without the entropy of mixing", "program": "The DFT code, and icet 4.0 for the arrangement", "known_error": "We have no test on such alloys, and in our tests on eight alloys of two metals, the mixing energy missed the measured or fitted one by 17 meV per atom on average, and by 48 in Cu–Au."}, "notes": ["Neither end member was found to have moments, and the cell was calculated without spin.", "The distances are means over each shared site's 12 nearest atoms.", "Our list of phases has no other structure of this formula, so none was compared."], "structure": {"cell": {"a": 3.14, "c": 3.511}, "sites": [[{"Hf": 0.25, "Sc": 0.75}, "1a", 0, 0, 0], ["B", "2d", "1/3", "2/3", 0.5]], "relaxed_in": "r²SCAN", "starting_structure": "one between the relaxed HfB2 and ScB2, both begun in the structure of HfB2, which is a measured one from the Crystallography Open Database"}, "values": {"mixing_energy_meV_per_atom": -5.6, "interaction_parameter_eV_per_shared_site": -0.089, "formation_energy_eV_per_atom": -0.95, "density_g_per_cm3": 5.54, "volume_Å3_per_atom": 9.99, "volume_above_vegards_law_percent": -0.1, "mean_nearest_neighbour_distances_Å": {"Hf–B": 2.52, "Sc–B": 2.52}}, "ground_state": {"method": "r²SCAN", "program": "dft", "energy_above_hull_meV_per_atom": 3}, "notes_on_the_results": {"notes": ["Among measured and predicted phases the hull is of ScB2 (P6/mmm) and ScHfB4 (Immm), and lies 9 meV per atom below the end members in this structure, from which the mixing energy is taken.", "The mixing energy takes the end members on the cell's own k-points, and would be −5.4 meV per atom with them on their usual meshes. In our tests on small cells of metals, the k-points left errors of up to 4 meV per atom in the mixing energy.", "The structure is the supercell's average, in HfB2's symmetry, and the atoms lie up to 0.02 Å from its sites. A learned potential took the relaxation's first steps, and DFT finished it.", "The formation energy is relative to hcp Hf, hcp Sc (ferromagnetic in r²SCAN, unlike the real metal; the moments lower it by about 40 meV per atom) and α-rhombohedral B."]}, "run_times": {"this_property": ["r²SCAN single point, 10 runs (3 atoms): from 4 s (448 k-points, spin-polarised) to 43 s (3,600 k-points) on 4 vCPUs, summing to 2.0 min.", "r²SCAN single point (60 atoms, 180 k-points): 2.5 min on 16 vCPUs (AMD EPYC).", "r²SCAN relaxation, 4 runs (3 atoms): from 5 s (1,584 k-points, 5 steps) to 17 s (8,379 k-points, 4 steps) on 4 vCPUs, summing to 50 s.", "r²SCAN relaxation (60 atoms, 4×4×4 k-mesh, 4 steps): 1.9 min on 16 vCPUs (AMD EPYC).", "r²SCAN single point with band energies, 2 runs (3 atoms, 1,617 k-points, bands at 500 k-points): 7 to 9 s each on 4 vCPUs (AMD EPYC).", "r²SCAN single point with density of states (3 atoms, 5,508 k-points): 9 s on 4 vCPUs (AMD EPYC).", "r²SCAN+SOC single point with density of states (3 atoms, 5,508 k-points): 8 s on 16 vCPUs (AMD EPYC).", "The learned potential PET-MAD, first guess at the structure, which DFT may not use (3 atoms): 9 s on 4 vCPUs (Intel Xeon).", "The learned potential PET-MAD, relaxations of the shaken end members, with the choice of their supercell (60 atoms): 20 s on 4 vCPUs (Intel Xeon).", "icet and the learned potential PET-MAD, search for a special quasirandom structure, and its relaxation to start DFT from (60 atoms): 18 s on 4 vCPUs (Intel Xeon).", "Together these used 89 vCPU-minutes.", "Of these, the runs added for a random alloy's supercell (methods run: r²SCAN, a learned potential) used 86 vCPU-minutes.", "A calculation may also rest on runs that weren't added for it.", "Its runs, timed or not, include those on its pure end members."]}}